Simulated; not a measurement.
{"formula": "Ti6Ir2N", "space_group": "C2/m", "property": "optical response and colour of a metal", "method": {"name": "r²SCAN", "program": "dft", "known_error": "In our tests on 21 metals, its reflectance near 633 nm missed the measured one by 4 percentage points in the median, but by 19 to 28 in copper, TiN and AuAl₂, and in an earlier test by 38 in VN."}, "notes": ["The spectrum is that of independent particles, without local fields or spin–orbit coupling. The free electrons' damping isn't calculated, but taken as 0.1 eV. The transitions between bands are smeared by 0.1 eV, and their lifetimes, which would smooth peaks and dips, are left out.", "A reflectance is a flat surface's at normal incidence, and the colour is that of its mirror reflection in daylight. They and ε are means over polarisations. The film is free-standing and has that mean ε, and the sunlight is AM1.5G. The sphere is far smaller than the wavelength, and a value for a range is a mean over photon energy. The dip is the lowest clear local minimum from 390 to 750 nm, and its place is only rough.", "The lowest plasmon is taken as the first energy at which ε₁ rises through zero with an ε₂ under 2, or under 5 if that zero is sharp. The strongest peak of energy loss can lie far higher. Over 8 eV ε₁ often grazes zero, so the plasmon can be many eV wide, and another zero could have counted. Its energy hasn't been tested against measurement."], "structure": {"cell": {"a": 9.945, "b": 5.715, "c": 5.795, "beta": 125.5}, "sites": [["Ti", "4i", 0.2493, 0, 0.1746], ["Ti", "8j", 0.0419, 0.2475, 0.2902], ["Ir", "4i", 0.247, 0, 0.7444], ["N", "2a", 0, 0, 0]], "relaxed_in": "r²SCAN", "starting_structure": "a guess, made by putting other elements into a known structure and scaling its cell"}, "values": {"unscreened_plasma_energy_of_free_electrons_eV": 3.19, "least_unscreened_plasma_energy_over_polarisations_eV": 3.0, "polarisation_of_plasmon_and_onset": "in the direction in which the crystal conducts best", "lowest_plasmon_eV": 13.88, "interband_onset_eV": null, "reflectance_percent": {"450 nm": 43, "550 nm": 48, "633 nm": 51, "650 nm": 51}, "permittivity_at_633_nm": {"ε1": 3.8, "ε2": 20}, "dip_in_reflectance": {"wavelength_nm": 440, "reflectance_percent": 43}, "interband_ε2": {"0.5 eV": 50, "0.75 eV": 44, "1 eV": 34, "1.25 eV": 30, "1.5 eV": 27, "2 eV": 20, "3 eV": 16, "5 eV": 9.0}, "colour_CIELAB": {"L*": 75, "a*": 2, "b*": 5, "C*": 6}, "sunlight_absorbed_by_an_opaque_piece_percent": 46, "daylight_through_a_10_nm_film_percent": 26, "width_of_hyperbolic_range_eV": 0.0, "absorption_of_a_small_sphere_in_water_um2_per_um3": {"400 to 700 nm": 12, "700 to 1350 nm": 5.0}, "mean_interband_ε2_from_800_to_2500_nm": 36}, "ground_state": {"method": "r²SCAN", "program": "dft", "energy_above_hull_meV_per_atom": 83, "magnetic_order": "none"}, "notes_on_the_results": {"notes": ["The free electrons' plasma energy is 3.19 eV (3.5 at 17° from c, 3.0 along b and 3.0 at 19° from a). The plasmon is given for light polarised in the direction in which the crystal conducts best. That polarisation's ε₁ first rises through zero at 0.89 eV, but with an ε₂ of 41 that is too damped to count as a plasmon. The lowest zero that is sharp, or has little loss, is the plasmon at 13.88 eV.", "Up to 8 eV, the mean ε₂ of the transitions between bands has a local peak of 22 at 3.6 eV. For light polarised in the direction in which the crystal conducts best, the ε₂ of the transitions between bands is already over 1 at 0.3 eV, the lowest energy that is looked at, so no onset is given. A clear window, in which it stays under 1 just above the plasmon, is looked for only where the plasmon lies under 5 eV.", "At 633 nm, by axis, ε is −0.36 + 20i along b, 2.0 + 22i along c and 9.9 + 17i perpendicular to the bc plane. Depending on the polarisation, the reflectance runs from 46 to 54%, a contrast of 8 points.", "The absorption of a small sphere of it in water has no strong, clear peak between 0.5 and 5 eV, but rises to 60 μm² per μm³ by 5 eV. The sphere's plasmon needs ε₁ near −3.5 and a small ε₂.", "From 1.38 eV to 2.23 eV, ε₁ is negative for one polarisation and positive for another, and that is the widest of several such stretches. But to count as hyperbolic it has to be larger in size than ε₂ in both, and no such range is 0.05 eV wide. Within that stretch it comes nearest at 1.72 eV, where ε is −3.0 + 24i along b and 6.3 + 17i nearly perpendicular to the bc plane.", "The remaining notes are on the crystal's structure and ground state.", "The crystal's relaxation began in space group P2_1/c with 18 atoms in the primitive cell, and ended within 0.03 Å of the higher symmetry of space group C2/m."]}, "run_times": {"this_property": ["r²SCAN single point with independent-particle optics (9 atoms, 432 k-points, 139 bands, k·p interpolation between the k-points): 3.2 min on 4 vCPUs (Intel Xeon)."]}}